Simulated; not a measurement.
{"formula": "K6O2BrCl", "space_group": "Cmmm", "property": "spin–orbit splittings at the band edges", "method": {"name": "r²SCAN with spin–orbit coupling", "program": "dft", "known_error": "In our tests on 11 semiconductors with no atom heavier than tellurium, r²SCAN's split-off energies were typically 5% under the measured ones (in Carrier and Wei, arXiv:cond-mat/0403409), while its gaps are usually too narrow, and its spin splittings have had only one test against measurement (Sakano et al., arXiv:1205.3005)."}, "notes": ["The bands, and so the gap, were made self-consistent with spin–orbit coupling, with no atom moved.", "The crystal has an inversion, which with time reversal keeps every level twofold, so no band's spins are split.", "The remaining notes are on the crystal's structure and ground state.", "The gap in r²SCAN+rVV10 is typically 20 to 30% too narrow, by our tests."], "values": {"r²SCAN_gap_without_the_coupling_eV": 1.51, "r²SCAN_gap_with_the_coupling_eV": 1.51, "valence_top_at": "Γ", "conduction_bottom_at": "Γ", "valence_spin_splitting_meV": 0, "valence_spin_splitting_coefficient_α_eV_Å": 0, "conduction_spin_splitting_meV": 0, "conduction_spin_splitting_coefficient_α_eV_Å": 0}, "structure": {"cell": {"a": 10.121, "b": 10.14, "c": 5.204}, "sites": [["K", "4e", 0.25, 0.25, 0], ["K", "4h", 0.3012, 0, 0.5], ["K", "4j", 0, 0.2052, 0.5], ["O", "4f", 0.25, 0.25, 0.5], ["Br", "2a", 0, 0, 0], ["Cl", "2b", 0.5, 0, 0]], "relaxed_in": "r²SCAN+rVV10", "starting_structure": "a calculated one, made by putting other elements into a structure from the Materials Project or the Crystallography Open Database and relaxing it with the learned potential PET-OMat"}, "ground_state": {"method": "r²SCAN+rVV10", "program": "dft", "energy_above_hull_meV_per_atom": 18, "magnetic_order": "none"}, "notes_on_the_results": {"notes": ["Without the coupling, neither edge is a threefold level that lies clear of the other bands, so no split-off energy is given."]}, "run_times": {"this_property": ["r²SCAN single point, 2 runs (10 atoms): 6 s (48 k-points) and 10 s (144 k-points) on 4 vCPUs (AMD EPYC).", "r²SCAN single point with band energies, 2 runs (10 atoms, 48 k-points): 6 s (bands at 4 k-points) and 12 s (bands at 67 k-points) on 4 vCPUs (AMD EPYC).", "r²SCAN+SOC single point with band energies (10 atoms, 48 k-points, with a search for the band edges over many further k-points): 10 s on 16 vCPUs (Intel Xeon).", "Together these used 4.9 vCPU-minutes."]}}